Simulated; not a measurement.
{"material": "amorphous Zn₅₁In₃₄Si₁₅ oxide", "family": "amorphous oxide semiconductors", "design": {"base": "Zn", "second": "Si", "second_percent": 15, "third": "In", "third_percent": 34, "fourth": null, "fourth_percent": 0}, "nominal_atomic_percent": {"In": 14.66, "O": 56.9, "Si": 6.47, "Zn": 21.98}, "method": "One cell of this glass, which learned potentials quenched from the melt and DFT then relaxed. One cell's values scatter about the glass's. Springs kept the hot anions from pairing. So fast a quench leaves more disorder than a real glass has, and the composition may really crystallise or unmix. VASP then calculated the cells in r²SCAN+rVV10 at one k-point, without spin. A cell counts as relaxed if no force is over 0.15 eV/Å. A learned potential proposes how the ions follow a strain or a field, and directions in which it slides are pinned. That can leave one cell's modulus a fifth too high. The moduli are Voigt's averages, an upper bound. Neighbours are counted within 1.32 times the cation's usual distance to its three nearest anions, and their means are over the cations. The mean bond length averages each kind of bond's median. The formation energy is from the elements' crystals and molecules, whose runs had their own cutoff and k-meshes, with no correction. The electrons' responses are plain r²SCAN's. ε∞ is from our DFT code, by perturbation theory on a 3×3×3 mesh, with the cells as VASP had relaxed them. The ions' part of κ is VASP's, with Born charges from a finite field at one k-point. The spectrum is VASP's, of independent electrons on a 3×3×3 mesh, with the empty bands raised by HSE06's shift. Tauc's line is fitted where α is 30,000 to 200,000 per cm, and no gap is given where it ends well below the cells' lowest transitions. The index is at 633 nm, from our DFT code's ε∞, with that spectrum's dispersion.", "check_against_measurements": {"summary": "Against measurements on dense films and bulk glasses of oxides and oxynitrides, this method's mean error, and its root-mean-square error in a change, were: density 1% low and 5% (45 cases); Young's modulus 18% low and 21% (29 cases); index 1% high and 3% (34 cases); dielectric constant κ 3% low and 37% (76 cases); Tauc gap 13% low and 23% (31 cases, and 1 with no value). Over amorphous materials of all sorts, they were 1% high and 2% for 50 bond lengths, and 1% high and 13% for 53 coordination numbers. No formation energy or thermal conductivity was compared. Those cases had ε∞ from VASP's finite field at one k-point, so the index and κ with our DFT code's ε∞ haven't been compared with measurements.", "properties": {"density": {"bar": "met", "least_change_taken_as_resolved": "12%"}, "Young's modulus": {"bar": "missed, with an error in a change of 21% (23% among films), against a bar of 11% and 64% for predicting no change", "least_change_taken_as_resolved": "26%"}, "refractive index": {"bar": "missed, with an error in a change of 4.1% among films, against a bar of 3.5% and 19% for predicting no change", "least_change_taken_as_resolved": "7%"}, "dielectric constant κ": {"bar": "missed, with an error in a change of 37% (45% among films), against a bar of 15% and 90% for predicting no change", "least_change_taken_as_resolved": "57%"}, "mean bond length": {"bar": "missed, with an error in a change of 2.7% among films, against a bar of 2% and 22% for predicting no change", "least_change_taken_as_resolved": "4%"}, "mean coordination number": {"bar": "missed, with an error in a change of 13% (15% among films), against a bar of 10% and 69% for predicting no change", "least_change_taken_as_resolved": "17%"}}}, "atoms_in_the_cell": {"In": 16, "O": 58, "Si": 6, "Zn": 22}, "density_g_per_cm3": 5.679, "youngs_modulus_gpa": 104.697, "mean_coordination": 4.636, "mean_bond_length_angstrom": 2.021, "formation_energy_ev_per_atom": -1.885, "static_dielectric_constant": 12.902, "refractive_index": 2.03, "bulk_modulus_gpa": 93.372, "shear_modulus_gpa": 39.866, "electronic_dielectric_constant": 3.933, "hse06_gap_between_levels_at_gamma_ev": 2.449, "failures": [], "structure_from_the_learned_potential": {"cubic_cell_side_angstrom": 10.887, "positions_angstrom": {"In": [[7.965, 4.146, 7.426], [9.747, 2.912, 10.195], [0.951, 3.871, 7.779], [0.35, 9.347, 6.568], [4.088, 9.464, 8.454], [4.14, 5.859, 8.831], [8.257, 8.277, 2.043], [6.015, 5.799, 5.436], [9.284, 1.092, 7.062], [9.627, 5.989, 4.854], [3.89, 1.571, 6.244], [2.62, 8.369, 0.761], [6.726, 7.306, 8.09], [1.453, 1.765, 0.901], [1.55, 5.214, 0.06], [9.249, 2.938, 2.541]], "O": [[10.626, 0.809, 10.763], [6.215, 4.534, 1.002], [10.035, 2.854, 8.036], [9.703, 4.404, 1.075], [7.638, 9.308, 4.05], [3.475, 4.284, 10.16], [5.851, 6.672, 9.932], [0.347, 6.583, 1.11], [8.655, 9.801, 0.544], [2.708, 5.094, 7.294], [1.818, 4.418, 2.353], [7.973, 10.142, 6.483], [0.79, 6.272, 4.063], [3.827, 5.953, 5.006], [10.564, 0.3, 5.416], [10.381, 10.541, 8.142], [10.796, 7.74, 7.916], [10.525, 5.343, 6.696], [7.971, 0.912, 8.912], [9.131, 6.448, 2.826], [10.421, 4.028, 3.955], [0.16, 5.42, 9.151], [8.32, 1.096, 3.301], [4.289, 7.615, 7.48], [1.946, 4.048, 4.963], [0.936, 3.294, 10.437], [5.117, 1.953, 10.196], [8.254, 2.174, 0.696], [6.317, 9.184, 8.916], [1.755, 8.74, 5.133], [5.448, 1.135, 4.484], [5.933, 5.347, 7.499], [1.885, 9.519, 2.359], [7.727, 2.296, 6.387], [4.488, 8.924, 4.326], [7.859, 3.879, 9.492], [4.15, 9.482, 10.626], [4.43, 3.546, 5.77], [2.606, 6.876, 10.023], [6.874, 7.747, 6.019], [0.984, 9.197, 10.597], [3.555, 7.008, 1.999], [8.586, 6.747, 0.416], [2.751, 0.992, 4.532], [9.515, 8.131, 5.509], [2.381, 2.326, 7.549], [0.185, 1.668, 2.564], [2.062, 9.537, 7.972], [2.507, 0.934, 10.111], [4.689, 3.864, 2.882], [6.113, 6.021, 3.321], [3.514, 1.766, 1.556], [7.933, 5.071, 5.561], [6.28, 8.735, 1.703], [8.586, 6.257, 8.236], [7.323, 3.613, 3.289], [4.853, 0.203, 7.396], [10.12, 9.175, 2.76]], "Si": [[10.195, 6.254, 8.028], [8.031, 8.802, 5.574], [3.234, 4.628, 5.823], [6.191, 4.532, 2.61], [9.729, 6.01, 1.332], [1.004, 4.686, 3.739]], "Zn": [[1.35, 7.997, 9.102], [5.909, 10.205, 4.285], [10.801, 9.968, 1.101], [4.604, 3.377, 0.631], [4.159, 0.468, 0.183], [3.466, 5.383, 2.879], [9.214, 10.542, 9.74], [7.117, 2.144, 4.603], [5.097, 7.754, 2.827], [7.299, 5.456, 10.54], [5.919, 8.503, 10.748], [6.962, 2.203, 10.029], [9.469, 10.574, 3.915], [4.109, 1.989, 3.341], [8.174, 0.466, 1.454], [6.695, 10.818, 7.866], [0.895, 1.306, 4.273], [3.4, 7.854, 5.765], [3.3, 2.494, 9.248], [0.812, 8.108, 3.382], [1.112, 10.815, 9.288], [2.853, 9.979, 3.947]]}}, "structure_relaxed_by_dft": {"cubic_cell_side_angstrom": 10.853, "positions_angstrom": {"In": [[7.934, 4.128, 7.405], [9.715, 2.877, 10.155], [0.953, 3.847, 7.763], [0.346, 9.32, 6.537], [4.083, 9.441, 8.438], [4.133, 5.833, 8.816], [8.229, 8.255, 2.044], [5.983, 5.762, 5.422], [9.253, 1.086, 7.038], [9.594, 5.962, 4.845], [3.898, 1.567, 6.21], [2.582, 8.336, 0.753], [6.69, 7.296, 8.062], [1.458, 1.758, 0.9], [1.548, 5.187, 0.058], [9.217, 2.913, 2.522]], "O": [[10.588, 0.802, 10.747], [6.202, 4.527, 0.989], [10.004, 2.841, 7.996], [9.7, 4.389, 1.069], [7.623, 9.277, 4.031], [3.468, 4.257, 10.123], [5.833, 6.661, 9.91], [0.372, 6.574, 1.128], [8.594, 9.749, 0.53], [2.691, 5.08, 7.279], [1.812, 4.38, 2.334], [7.953, 10.106, 6.47], [0.794, 6.237, 4.043], [3.799, 5.941, 4.986], [10.539, 0.325, 5.407], [10.352, 10.5, 8.115], [10.759, 7.719, 7.881], [10.492, 5.322, 6.678], [7.972, 0.917, 8.895], [9.102, 6.423, 2.822], [10.381, 3.989, 3.955], [0.143, 5.398, 9.139], [8.283, 1.086, 3.291], [4.284, 7.589, 7.465], [1.935, 4.011, 4.951], [0.937, 3.272, 10.384], [5.096, 1.93, 10.152], [8.218, 2.166, 0.701], [6.305, 9.173, 8.898], [1.738, 8.711, 5.104], [5.428, 1.132, 4.474], [5.907, 5.315, 7.488], [1.863, 9.516, 2.328], [7.675, 2.277, 6.385], [4.463, 8.909, 4.322], [7.849, 3.867, 9.466], [4.131, 9.431, 10.604], [4.431, 3.547, 5.75], [2.599, 6.843, 9.987], [6.844, 7.714, 5.991], [0.96, 9.16, 10.545], [3.534, 6.988, 1.975], [8.577, 6.741, 0.41], [2.737, 1.004, 4.518], [9.493, 8.105, 5.488], [2.382, 2.308, 7.508], [0.191, 1.664, 2.558], [2.07, 9.507, 7.923], [2.499, 0.915, 10.08], [4.676, 3.862, 2.875], [6.102, 6.022, 3.308], [3.512, 1.755, 1.548], [7.902, 5.042, 5.543], [6.254, 8.749, 1.722], [8.544, 6.247, 8.212], [7.308, 3.607, 3.274], [4.836, 0.214, 7.383], [10.086, 9.143, 2.749]], "Si": [[10.154, 6.235, 8.01], [8.005, 8.77, 5.554], [3.216, 4.613, 5.807], [6.176, 4.531, 2.597], [9.715, 5.997, 1.329], [0.997, 4.65, 3.722]], "Zn": [[1.357, 7.965, 9.051], [5.904, 10.174, 4.241], [10.785, 9.953, 1.112], [4.59, 3.361, 0.632], [4.149, 0.442, 0.19], [3.447, 5.38, 2.882], [9.19, 10.469, 9.711], [7.092, 2.15, 4.593], [5.066, 7.741, 2.824], [7.292, 5.449, 10.498], [5.914, 8.485, 10.73], [6.935, 2.2, 9.992], [9.46, 10.555, 3.899], [4.098, 1.994, 3.332], [8.11, 0.446, 1.444], [6.676, 10.811, 7.847], [0.889, 1.378, 4.29], [3.383, 7.84, 5.753], [3.303, 2.462, 9.205], [0.808, 8.077, 3.368], [1.107, 10.782, 9.247], [2.83, 9.966, 3.927]]}}, "run_times": ["r²SCAN response to a field in our DFT code, 4 runs (97 to 102 atoms): 27 to 31 s each on one H100."]}